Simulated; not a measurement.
{"formula": "Ag2HgSiTe3Se", "space_group": "Cm", "property": "point defect", "of": {"defect": "Te vacancy", "site": ["Te", "2a", 0.3158, 0, 0.7897]}, "method": {"name": "DD-RSH-CAM supercell at one k-point, with the atoms held where r²SCAN+rVV10 left them after a search in PBEsol, and corrected for its size", "program": "VASP 6.6.1, with our DFT code for the band gap and the permittivities, and pydefect 0.10.1 for the correction", "known_error": "Seven anion vacancies' levels were 0.2 eV from measured ones on average."}, "notes": ["Those differ slightly, which adds to the error of any difference between the runs, and can by itself fail a check.", "Only the nearest neighbours are listed, so longer bonds may be left out.", "The remaining notes are on the crystal's structure and ground state.", "r²SCAN+rVV10 puts Cu's and Ag's filled d levels too high, so such a compound's gap is typically 0.6 to 1.1 eV too narrow, and can close."], "caution": "Some of these results are doubtful; see the notes after them.", "structure": {"cell": {"a": 8.889, "b": 8.701, "c": 7.447, "beta": 125.55}, "sites": [["Ag", "4b", 0, 0.2259, 0], ["Hg", "2a", 0.4059, 0, 0.4877], ["Si", "2a", 0.9628, 0, 0.532], ["Te", "2a", 0.3158, 0, 0.7897], ["Te", "4b", 0.3719, 0.2748, 0.27], ["Se", "2a", 0.8376, 0, 0.7218]], "relaxed_in": "r²SCAN+rVV10", "starting_structure": "a calculated one from the Open Quantum Materials Database"}, "values": {"host_band_gap_eV": 1.11, "stable_charges": [2, 0], "further_charges_may_be_stable": true, "transition_levels": [{"charges": "+2/0", "above_valence_band_eV": 0.4, "below_conduction_band_eV": 0.71}]}, "ground_state": {"method": "r²SCAN+rVV10", "program": "our DFT code", "energy_above_hull_meV_per_atom": 45, "magnetic_order": "none"}, "notes_on_the_results": {"notes": ["Charges from +2 to 0 were calculated, in a supercell of 48 atoms whose images lie 11.5 Å apart. There, at one mean-value k-point, away from Γ, VASP relaxed eight defect structures with PBEsol, and then, with r²SCAN+rVV10, the best at each charge that the defect held. A relaxation stops, often at its first step in the second functional, once it is predicted to gain under 4 meV more in the first or 8 meV in the second, and that gain is counted. One that runs out of steps may have up to 50 meV left. The size correction (after Kumagai and Oba) uses a static permittivity taken as 10.2 to 15.9 by axis. In our DFT code's perturbation theory with r²SCAN a polar vibration is too near zero in frequency to fix the permittivity, and that vibration is taken as real and very soft. That functional gives this crystal a direct gap of only 0.53 eV, so the permittivity is a rough one, from a coarse k-mesh that avoids the points of high symmetry. Of two sites it is on the one that is lowest at a charge of +2, by 0.01 eV in PBEsol. Its other charges were started only there, and on another site its levels may differ.", "VASP then ran DD-RSH-CAM on three of the defect's structures and on the perfect cell, with the atoms held. Those are the states that were stable in r²SCAN or might become so, and the hybrid hasn't tested any other charge. The valence-band top is the perfect cell's highest level, moved by r²SCAN's step from its k-point to the true top, and the gap of 1.1 eV is DD-RSH-CAM's by our DFT code. These values leave out spin–orbit coupling, which narrows the ground state's gap by 0.09 eV. DD-RSH-CAM's share of exact exchange falls from 100% at short range to 10% at long range, which is the inverse of the crystal's electronic permittivity, and is half way between at 0.4 Å.", "As the Fermi level rises through the gap, the defect's charge goes from +2 to 0. (+2/0) lies 0.40 eV above the valence-band top and 0.71 eV below the conduction-band bottom. It takes more than one electron at once (negative U), and there the charge +1 lies 0.13 eV higher. No negative state was found to be stable in the gap.", "Counting from the valence-band top, the study from r²SCAN+rVV10's energies, in HSE06's gap of 0.9 eV, has (+2/0) at 0.23 eV. That puts (+2/0) 0.70 eV below HSE06's conduction-band bottom.", "At a charge of +2, one Hg atom nearby moves 1.1 Å away from the site, and then has 1 Se at 2.68 Å and 2 Te at 2.76 Å. At a charge of 0, one Hg atom nearby moves 1.1 Å away from the site, and then has 1 Se at 2.68 Å and 2 Te at 2.76 Å.", "No run was made at a negative charge, since the search stops where PBEsol shows no level of the defect's own for more electrons, so such a state isn't ruled out. Not every starting structure settled in the search for a distortion that traps an electron at a charge of +2, so a lower state at a charge of +1 may have been missed.", "The remaining notes are on the crystal's structure and ground state.", "The crystal's relaxation moved far from the starting structure."]}, "run_times": {"this_property": ["Our DFT code, r²SCAN DFPT permittivity and Born charges with their ground state (8 atoms, 180 k-points, further k-points of its own for the field's response): 7.1 min on 4 vCPUs (Intel Xeon 6975P-C).", "Our DFT code, RPA@r²SCAN dielectric matrix at one q-point with its ground state (8 atoms, 3 k-points, 978 empty bands, 150 eV screening cutoff): 51 s on 16 vCPUs (Intel Xeon).", "Our DFT code, DD-RSH-CAM single point (8 atoms, 75 k-points): 3.9 min on 16 vCPUs (Intel Xeon).", "Our DFT code, DD-RSH-CAM's screened stand-in single point with band energies (8 atoms, 75 k-points, bands at 3 k-points): 2.5 min on 16 vCPUs (AMD EPYC).", "Our DFT code, r²SCAN single point, 2 runs (8 atoms): 20 s (36 k-points) and 98 s (180 k-points) on 4 vCPUs (Intel Xeon).", "Our DFT code, r²SCAN single point with band energies, 2 runs (8 atoms, 100 k-points): 19 s (bands at 5 k-points) and 61 s (bands at 177 k-points) on 4 vCPUs (Intel Xeon).", "Our DFT code, HSE06 single point with band energies (8 atoms, 75 k-points, bands at 3 k-points): 2.3 min on 16 vCPUs (Intel Xeon).", "Our DFT code, HSE06 single point (8 atoms, 75 k-points): 2.2 min on 16 vCPUs (AMD EPYC).", "Our DFT code, r²SCAN single point with band energies (8 atoms, 75 k-points, bands at 4 k-points): 15 s on 4 vCPUs (AMD EPYC).", "Our DFT code, r²SCAN DFPT permittivity and Born charges with their ground state (8 atoms, 32 k-points): 5.7 min on 4 vCPUs (AMD EPYC 9R45).", "Our DFT code, r²SCAN DFPT Γ-point phonons with their ground state (8 atoms, 32 k-points): 38 min on 4 vCPUs (Intel Xeon 6975P-C).", "pydefect, finite-size charge corrections, 9 runs: 2 to 4 s each on 4 vCPUs (AMD EPYC), summing to 23 s.", "Its runs, timed or not, include those on the perfect crystal, and the semilocal search for the defect's structures."]}}